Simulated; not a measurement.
{"formula": "ZnS", "space_group": "F-43m", "property": "sound speeds, the Debye temperature, and rough estimates of the thermal conductivity", "method": {"name": "Christoffel's equation for sound, starting from the crystal as relaxed in PBEsol", "program": "dft", "run_in": "PBEsol", "by_quantity": ["Debye temperature, longitudinal speed of sound, transverse speed of sound: PBEsol, from the elastic constants"], "in_general": "The elastic constants, from strained cells in the ground state's own method, give the speeds and the Debye temperature. Cahill's model gives the conductivity of a glass, and Slack's formula a rough one for the crystal, with no scattering calculated and the anharmonicity guessed from Poisson's ratio. In our test on 51 measured crystals, with r²SCAN's elastic constants, Slack's was typically off by a factor of 2.6, either way. The ground state's own program gives the stresses. Our own scripts fit the elastic constants to them, and apply the published formulas."}, "structure": {"cell": {"a": 5.356}, "sites": [["Zn", "4a", 0, 0, 0], ["S", "4c", 0.25, 0.25, 0.25]], "relaxed_in": "PBEsol", "starting_structure": "a measured one from the Crystallography Open Database"}, "values": {"longitudinal_sound_speed_of_a_polycrystal_in_km/s": 5.45, "shear_sound_speed_of_a_polycrystal_in_km/s": 2.87, "Debye_mean_of_the_sound_speeds_in_km/s": 3.17, "highest_sound_speed_in_any_direction_in_km/s": 5.84, "lowest_sound_speed_in_any_direction_in_km/s": 2.24, "acoustic_impedance_of_a_polycrystal_in_MRayl": 23.0, "Debye_temperature_from_the_elastic_constants_in_K": 353, "least_lattice_thermal_conductivity_at_300_K_by_Cahill's_model_in_W/(m_K)": 0.78, "lattice_thermal_conductivity_at_300_K_by_Slack's_formula_in_W/(m_K)": 11.2}, "notes_on_the_results": {"notes": ["Sound, from the elastic constants by the DFT code's PBEsol: in a polycrystal 5.45 km/s lengthwise and 2.87 in shear, from a bulk modulus of 78.9 GPa, a shear modulus of 34.7 GPa and a density of 4.21 g/cm³. Its acoustic impedance is 23.0 MRayl.", "The three waves' speeds in km/s are 5.04, 3.39 and 3.39 along a. Over all directions they range from 2.24 to 5.84.", "Debye temperature: 353 K, from a mean speed of 3.17 km/s, which is over the single crystal's directions and weights the slowest waves most.", "Cahill's model gives 0.78 W/(m K) at 300 K for the conductivity that its lattice would have as a glass, which is roughly the least that it could have.", "Slack's formula gives 11 W/(m K) at 300 K, for 2 atoms in the primitive cell and a Grüneisen parameter of 1.82, which is only guessed from Poisson's ratio, 0.31. No scattering of phonons was calculated."]}, "run_times": {"this_calculation": ["PBEsol relaxation in a fixed cell for the elastic constants, 2 runs (2 atoms, 8×8×8 k-mesh, 3 steps): 4 to 5 s each on 4 vCPUs (Intel Xeon)."]}}